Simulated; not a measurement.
{"step": "CH3C(O)CC(CH2)O* + O* → CH3C(O)CC(CH)O* + OH*", "face": "Mo(110)", "about": "Part of a network of reactions for the thermal atomic layer deposition of Mo on itself. The slab was cut from the crystal at rev-vdW-DF2's lattice (a = 3.149 Å), and is 6.7 Å thick, with its lowest 50% of atoms held. In rev-vdW-DF2's tests of this slab with Cl, CO and an adatom, a finer k-mesh than the energies' moved an energy of adsorption by up to 0.03 eV (1.5%), a wider cell (where the site was the same) by 0.02 eV (0.8%), and more held layers by 0.02 eV (0.9%), where the percentages are of those energies' mean size. ", "method": "Plane-wave PAW DFT in our DFT code. rev-vdW-DF2 made the structures and vibrations, from starts that learned potentials proposed, and r²SCAN+rVV10, optB88-vdW and RPBE are single points on those structures. optB88-vdW is close kin to rev-vdW-DF2, so their agreement shows little, and RPBE has no dispersion, so it binds large fragments too weakly. A star marks what is adsorbed. Each fragment is alone in its cell on a clean face, where a film that grows is crowded and rough. Energies are electronic, with no zero-point energy unless they say so. The slab is Mo64, with its lowest 32 atoms held, in a cell of 1.12 nm² by 25 Å, with a dipole correction. Its k-mesh is 2×2 shifted for structures and 3×3 for energies, which are extrapolated from a Gaussian smearing of 0.2 eV. Each energy had a search for lower electronic states. rev-vdW-DF2's also tested for a magnet, and the other methods have spin only where it found one. Wavenumbers are with the slab held still, so by the reduced mass the stretch of a bond to one of its atoms is too low, by up to about half where that atom is much the lighter. Reactants and products are each at their lowest found, and apart, from runs that aren't among those timed here. Atoms count as bonded within 1.22 times the sum of their covalent radii plus 0.1 Å, and hollows of different stacking aren't told apart.", "search": "The learned potential PET-MAD began 18 scans and 40 guesses with the bonds half made, and refined the lowest, which it also tried at 24 other places. Another learned potential climbed from 32 copies of the lowest tops. DFT tried 4 of the lowest paths, and a lower one may exist. Moves between sites and conformers are taken to be faster than the step. One calculator jumped between all these structures, which is the likely cause of any warning on its trajectory's energy.", "known_errors": ["Against 15 barriers of small molecules on Ru, Rh, Ir and NiAl, derived from measurements (three are those of functionals that match molecular beams, one of them RPBE), the mean absolute error was 0.41 eV (46% of the mean size) in rev-vdW-DF2, 0.50 (55%) in r²SCAN+rVV10, 0.35 (39%) in optB88-vdW and 0.16 (18%) in RPBE. On average rev-vdW-DF2 put the 7 from the gas 0.56 eV (77%) too low, the 5 splittings on the surface 0.29 eV (31%) too low and the 3 recombinations 0.28 eV (22%) too high. In rev-vdW-DF2, 29 differences between them of over 0.2 eV (0.87 on average) were 58% off, and 86% had the right sign. So rev-vdW-DF2 missed our pass mark (0.2 eV and 25%, with differences under 50% off and 85% right in sign). RPBE met it. Trends between faces are barely tested. No measured case had a halogen, a precursor or a large ligand, or was on Mo or a silicide.", "A random 162 steps were searched again on PET-MAD alone, about three times as hard and from another seed. In rev-vdW-DF2 its top was over 0.1 eV lower (about 14% of a typical barrier) in 24, and that much higher in 11. Only 10 of the lower ones were converged saddles that lead to the products, and those were at most 0.5 eV lower.", "As a test of the program alone, VASP made r²SCAN+rVV10 single points on the same structures for 1099 steps of smaller fragments without spin. Its barriers differed from our DFT code's by a mean 0.004 eV (0.6% of their mean size), and by at most 0.03."], "outcome": "The top is a saddle that was converged on DFT's forces, with a negative curvature along its mode. DFT relaxations from its two sides gave the structures before and after it. Those could stop at 0.05 eV/Å, so either may be a shelf and no true minimum.", "top_above_the_reactants_eV": {"rev-vdW-DF2": 1.61, "r²SCAN+rVV10": 1.56, "optB88-vdW": 1.78, "RPBE": 1.82, "range": "0.26 eV, 15% of their mean size (0.22 eV without RPBE)"}, "reaction_energy_eV": {"rev-vdW-DF2": 0.91, "r²SCAN+rVV10": 0.8, "optB88-vdW": 1.05, "RPBE": 1.1, "range": "0.30 eV, 31% of their mean size (0.25 eV without RPBE)", "signs": "agree"}, "rates": {"about": "By transition-state theory, at kT/h over the highest in free energy of the top and the two sides, with no tunnelling, diffusion or count of equivalent paths. Where two fragments meet, a constant is per site, and is to be multiplied by both coverages. The adsorbate's atoms vibrate harmonically on a rigid slab, with imaginary modes and those under 50 cm⁻¹ raised to that, which understates the entropy of what is loosely bound.", "°C": [200, 300, 400], "forward": {"rev-vdW-DF2_zero_point_change_to_the_top_eV": -0.17, "rev-vdW-DF2_prefactor_over_the_top_at_300_°C_per_s": "3.8e+12", "log10_rate_constant_per_s": {"rev-vdW-DF2": [-2.8, -0.1, 1.8], "r²SCAN+rVV10": [-2.3, 0.3, 2.2], "optB88-vdW": [-4.6, -1.6, 0.6], "RPBE": [-5.0, -1.9, 0.3], "range": [2.7, 2.2, 1.9], "range_without_RPBE": [2.3, 1.9, 1.6]}}, "backward": {"rev-vdW-DF2_zero_point_change_to_the_top_eV": -0.11, "rev-vdW-DF2_prefactor_over_the_top_at_300_°C_per_s": "7.5e+12", "log10_rate_constant_per_s": {"rev-vdW-DF2": [6.6, 7.7, 8.5], "r²SCAN+rVV10": [6.0, 7.2, 8.1], "optB88-vdW": [6.3, 7.4, 8.3], "RPBE": [6.4, 7.6, 8.4], "range": [0.6, 0.5, 0.4], "range_without_RPBE": [0.6, 0.5, 0.4]}}}, "in_rev-vdW-DF2": {"apart": {"CH3C(O)CC(CH2)O*": "C to 1 Mo (×2); C to 2 Mo (×2); O to 2 Mo (×2)", "O*": "O to 3 Mo", "CH3C(O)CC(CH)O*": "C to 3 Mo (×2); O to 3 Mo; C to 2 Mo (×2); O to 2 Mo", "OH*": "O to 3 Mo"}, "along_the_path": {"before": {"eV_against_the_top_on_the_structures_mesh": -1.31, "parting_C1–H3_Å": 1.09, "forming_H3–O13_Å": 2.31, "bonded": "C to 1 Mo (×2); C to 2 Mo (×2); O to 2 Mo (×2); O to 3 Mo"}, "top": {"eV_against_the_top_on_the_structures_mesh": 0.0, "parting_C1–H3_Å": 1.54, "forming_H3–O13_Å": 1.21, "bonded": "C to 2 Mo (×3); H to 1 Mo; C to 3 Mo; O to 3 Mo (×2); O to 2 Mo"}, "after": {"eV_against_the_top_on_the_structures_mesh": -0.62, "parting_C1–H3_Å": 3.18, "forming_H3–O13_Å": 0.97, "bonded": "C to 3 Mo (×2); O to 3 Mo (×2); C to 2 Mo (×2); O to 2 Mo"}}, "at_the_top": {"bonds_to_the_slab_Å": {"C1–Mo(s)": [2.21, 2.41], "H3–Mo(s)": [2.04], "C4–Mo(s)": [2.32, 2.52, 2.6], "O5–Mo(s)": [2.17, 2.25, 2.37], "C6–Mo(s)": [2.2, 2.24], "C7–Mo(s)": [2.47, 2.64], "O12–Mo(s)": [2.11, 2.16], "O13–Mo(s)": [2.11, 2.12, 2.24]}, "own_bonds_Å": {"C1–C4": 1.44, "C4–O5": 1.42, "C4–C6": 1.44, "C6–C7": 1.43, "C7–C8": 1.5, "C7–O12": 1.4, "H3–O13": 1.21}, "bader_charge_e": -3.12, "bader_charges_e": {"C1": -0.59, "C4": 0.3, "O5": -1.1, "C6": -0.44, "C7": 0.33, "C8": 0.04, "O12": -1.1, "O13": -1.12}, "work_function_eV": {"clean": 4.84, "with_it": 4.42}, "d_band_centre_of_the_bonded_atoms_when_clean_eV": -0.21, "largest_move_of_a_slab_atom_Å": 0.19, "wavenumbers_cm-1": "1398i 119 130 157 178 233 258 284 294 305 341 357 394 446 467 489 537 546 562 600 619 781 822 942 991 1001 1055 1103 1121 1239 1353 1362 1416 1430 1456 2929 3000 3046 3049", "structure_Å": "C1 0.00 0.00 1.83; H2 0.41 -0.72 2.54; H3 -1.52 -0.21 1.87; C4 0.37 1.39 1.84; O5 -0.66 2.30 1.48; C6 1.66 2.03 1.74; C7 2.85 1.33 2.09; C8 3.04 0.53 3.35; H9 3.26 1.22 4.18; H10 3.89 -0.16 3.25; H11 2.14 -0.05 3.60; O12 4.03 1.97 1.68; O13 -2.64 -0.34 1.42; Mo(s) -1.12 0.51 0.00; Mo(s) 1.64 0.47 0.13; Mo(s) 0.84 3.29 0.13; Mo(s) -2.00 3.20 0.02; Mo(s) 4.46 0.62 0.11; Mo(s) 3.46 3.27 0.05; Mo(s) -2.83 -1.95 0.06; Mo(s) -3.87 0.66 0.03"}}, "run_times": ["a search for a fragment's poses with the learned potential PET-MAD (76 atoms): 638 s on 16 vCPUs (Intel Xeon).", "a search for a step's saddles with the learned potential PET-MAD (77 atoms): 489 s on 16 vCPUs (Intel Xeon).", "rev-vdW-DF2 search for a saddle and its ends in our DFT code, with the learned potential PET-MAD choosing the steps, 2 runs (77 atoms): 990 to 4,509 s each on 16 vCPUs (Intel Xeon).", "rev-vdW-DF2 relaxation of a slab in our DFT code (64 atoms): 29 s on 16 vCPUs (AMD EPYC).", "rev-vdW-DF2 single point on a slab in our DFT code, with a search for lower electronic states, 3 runs (64 to 77 atoms): 20 to 293 s each on 16 vCPUs (AMD EPYC).", "r²SCAN+rVV10 single point on a slab in our DFT code, with a search for lower electronic states, 2 runs (64 to 77 atoms): 166 to 320 s each on 16 vCPUs (AMD EPYC, Intel Xeon).", "optB88-vdW single point on a slab in our DFT code, with a search for lower electronic states, 2 runs (64 to 77 atoms): 41 to 218 s each on 16 vCPUs (AMD EPYC, Intel Xeon).", "RPBE single point on a slab in our DFT code, with a search for lower electronic states, 2 runs (64 to 77 atoms): 45 to 72 s each on 16 vCPUs (AMD EPYC, Intel Xeon).", "searches for saddles and their ends with a learned potential, and not DFT (77 atoms): 13 s on one shared H100.", "rev-vdW-DF2 force constants of an adsorbate by finite differences in our DFT code, 3 runs (77 atoms): 381 to 532 s each on 16 vCPUs (AMD EPYC)."]}